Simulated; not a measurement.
{"formula": "LaCo4Sb12", "space_group": "Im-3", "property": "relaxed structure and formation energy", "method": {"name": "r²SCAN", "program": "dft", "known_error": "On magnetic metals in our tests, it missed measured formation enthalpies by 0.08 eV per atom and volumes by 2% on average. Its competing phases and elements may have used any of our builds. Put on one zero, their energies agreed within 0.13 meV per atom in nine of ten, but about one magnetic run in fifty ended in another state."}, "notes": ["A learned potential took the relaxation's first steps, and DFT finished it. No distortion of lower symmetry was looked for, except any that an order of spins or orbitals brings, so the crystal may be unstable against one.", "The values with spin–orbit coupling rest on a further run, with no atom moved and the spins started along c. All the others leave it out.", "The hull is built from a list of measured and predicted phases of these elements, in the same method. Most of those were relaxed by a learned potential and then loosely by DFT, which in a few left the potential's cell as it was.", "In our tests the cohesive energies of 22 transition metals missed by 0.4 eV per atom on average, and a compound carries its elements' errors in proportion.", "The states at the Fermi level are averaged over about 0.1 eV.", "The formation energy is relative to double hcp La, ferromagnetic fcc Co (lower in r²SCAN than its usual form) and rhombohedral Sb.", "Our list of phases has no other structure of this formula, so none was compared.", "r²SCAN puts the magnetic metals Cr, Fe and Co too low in energy beside many of their compounds, so one that has been made can seem unstable, most of all where that element is among its competing phases. In our tests, the formation energies of CoSb, Co₂P, Zr₂Co, HfCo₂, FeGe, FeSi and Cr₃Si lay about 0.1 to 0.2 eV per atom above measured ones, but those of Pt's alloys with Cr or Fe (CrPt₃, FePt, FePt₃ and Fe₃Pt) lay about as far below.", "r²SCAN can give a metal moments that are too large, or that the real one lacks, and can choose the wrong order."], "values": {"formation_energy_eV_per_atom": -0.226, "energy_above_hull_meV_per_atom": 77, "cohesive_energy_eV_per_atom": 3.37, "band_gap_eV": 0.0, "states_at_fermi_level_per_eV_per_atom": 0.36, "unenhanced_sommerfeld_coefficient_mJ_per_K2_per_mol_of_atoms": 0.85, "density_g_per_cm3": 7.88, "volume_Å3_per_atom": 22.76, "magnetic_order": "ferromagnetic", "kind_of_order_is_decided_in_this_method": true, "net_moment_μB_per_formula_unit": 2.99, "formation_energy_with_spin_orbit_eV_per_atom": -0.223, "band_gap_with_spin_orbit_eV": 0.0, "states_at_fermi_level_with_spin_orbit_per_eV_per_atom": 0.38, "dimensions_of_bonding": 3, "is_polar": false, "nearest_neighbours_Å": {"Co–Sb": 2.56, "La–Sb": 3.42}, "neighbours": {"La": "12 Sb at 3.42 Å [distorted icosahedron]", "Co": "6 Sb at 2.56 Å [octahedron, angles 85 to 95°]", "Sb": "2 Co at 2.56 Å (127° apart), 2 Sb at 2.95 and 3.01 Å and 1 La at 3.42 Å"}, "shortest_distances_of_other_pairs_Å": {"La–Co": 3.98}, "lowest_mixture_of_other_formulas": [{"formula": "CoSb3", "space_group": "Im-3", "share_of_atoms": 0.863, "formation_energy_eV_per_atom": -0.142, "structure_is_from": "the Materials Project"}, {"formula": "LaSb", "space_group": "Fm-3m", "share_of_atoms": 0.118, "formation_energy_eV_per_atom": -1.534, "structure_is_from": "the Materials Project"}, {"formula": "Co", "share_of_atoms": 0.02}], "energy_above_that_mixture_meV_per_atom": 77}, "structure": {"cell": {"a": 9.181}, "sites": [["La", "2a", 0, 0, 0], ["Co", "8c", 0.25, 0.25, 0.25], ["Sb", "24g", 0, 0.1608, 0.3362]], "relaxed_in": "r²SCAN", "before_relaxation": {"source": "a calculated one from the Alexandria database", "space_group": "Im-3", "cell": {"a": 9.215}, "sites": [["La", "2a", 0, 0, 0], ["Co", "8c", 0.25, 0.25, 0.25], ["Sb", "24g", 0, 0.1619, 0.3347]]}}, "notes_on_the_results": {"notes": ["The relaxed crystal is itself among the listed phases, one built by analogy with a form of LaFe₄Sb₁₂."]}, "run_times": {"relaxation_and_ground_state": ["The learned potential PET-OMat, first guess at the structure, which DFT may not use (17 atoms): 7 s on 4 vCPUs (AMD EPYC).", "r²SCAN single point, 5 runs (17 atoms): from 14 s (5×5×5 k-mesh, light settings) to 30 s (5×5×5 k-mesh, spin-polarised, light settings) on 4 vCPUs (Intel Xeon), summing to 1.9 min.", "r²SCAN single point, 6 runs (spin-polarised): from 8 s (17 atoms, 256 k-points) to 88 s (34 atoms, 128 k-points) on 16 vCPUs, summing to 4.2 min.", "r²SCAN relaxation, 2 runs (spin-polarised): 9 s (17 atoms, 5×5×5 k-mesh, 4 steps) and 44 s (34 atoms, 54 k-points, 5 steps) on 16 vCPUs.", "r²SCAN single point (17 atoms, 5×5×5 k-mesh, spin-polarised, light settings): 1.7 min on 16 vCPUs (AMD EPYC).", "r²SCAN single point with band energies, 3 runs (17 atoms, 256 k-points, spin-polarised): from 15 s (bands at 41 k-points) to 38 s (bands at 43 k-points) on 16 vCPUs, summing to 81 s.", "r²SCAN single point with density of states (17 atoms, 4×4×4 k-mesh, 8×8×8 k-mesh for the density of states, spin-polarised): 27 s on 16 vCPUs (Intel Xeon).", "r²SCAN+SOC single point with density of states (17 atoms, 4×4×4 k-mesh, 8×8×8 k-mesh for the density of states): 2.1 min on 16 vCPUs (Intel Xeon).", "Together these used 3.0 vCPU-hours."]}}